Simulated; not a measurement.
{"material": "amorphous SiO₂/largely crystalline HfO₂ with an oxide layer of 75% Tb and 25% Ca", "family": "dipole layers between amorphous silica and largely crystalline hafnia", "design": {"dopant": "Tb", "codopant": "Ca", "share": 25}, "added_cations_1e14_per_cm2": {"Ca": 1.81, "Tb": 5.44}, "method": "Learned potentials made this structure. NEP89 quenched the two films, and PET-MAD relaxed them, and then, with every mass set to 25 u, melted the middle of the stack at 5000 K, held it at 3200 K for 4.5 ps, cooled it to 1400 K in 9 ps and then to 100 K, and relaxed it. r²SCAN in our DFT code at 500 eV (PAW, Γ point, dipole correction) then relaxed it for up to 12 steps, towards 0.12 eV/Å. Atoms tagged 0 stayed where the potentials put them, and those tagged 2 moved as one body. The undoped stacks' and crystalline oxides' values were calculated beforehand in our DFT code, with the same PAW files. A threshold shift is the vacuum step of a blank, which is the same stack with a layer of HfO₂, less this stack's. The learned potential is poor for open 4f shells, so it melted Y in place of Tb, and only the DFT relaxation tells the two apart. There Tb is trivalent, with its 4f electrons held in the core, so their levels are left out of the gap.", "check_against_measurements": "This method missed its check: for six elements, differences between mean shifts were 0.32 V off, where 0.25 was allowed and predicting no change gives 0.44. That supports a large change's direction, and not its size. The other quantities are unchecked. No measured shift was compared for Ca. No measured shift was compared for Tb.", "limits": "There is no silicon channel, gate metal or fixed charge, and the layer was put at the interface by hand. The potentials have no explicit long-range electrostatics. PET-MAD's energies favour large dipoles more than r²SCAN's do, so it probably exaggerates differences between layers. The slab's free faces can set its gap. The melt's height is fixed by an assumed volume for each oxide, which the added thickness mostly repeats.", "note": "This is one small glass. Its step scatters from glass to glass by 0.6 to 1.2 V, depending on the layer, so only the mean of many is a prediction. A state's shares are as our DFT code divides it among the atoms, and another division would give other shares.", "caution": "Some of these results are doubtful; see the notes after them.", "zero_of_the_shifts": "The blank only adds HfO₂ to HfO₂, which should shift nothing, yet its vacuum step lies 0.26 ± 0.05 V from that of the stack with no layer, for an unknown cause. So the zero of these shifts is unsure by about that much, and those from the blank were mostly more negative than the measured ones.", "threshold_shift_of_all_cells_V": {"mean": -0.544, "standard_error": 0.074, "cells": 127, "mean_from_the_stack_with_no_layer": -0.282}, "r2SCAN": {"vacuum_step_hafnia_less_silica_eV": -1.245, "slab_gap_eV": 4.3, "highest_filled_state_shares": {"O": 0.93, "Si": 0.05, "Hf": 0.0, "Tb": 0.0, "Ca": 0.01}, "lowest_empty_state_shares": {"O": 0.4, "Si": 0.01, "Hf": 0.53, "Tb": 0.06, "Ca": 0.01}, "threshold_shift_V": -0.683, "largest_force_left_eV_per_angstrom": 0.074, "dopants": {"Ca": {"effective_coordination_number": 4.61, "oxygen_bond_angstrom": 2.374, "share_of_its_oxygens_on_Si": 0.56, "share_of_its_oxygens_on_Hf": 0.44}, "Tb": {"effective_coordination_number": 5.2, "oxygen_bond_angstrom": 2.284, "share_of_its_oxygens_on_Si": 0.59, "share_of_its_oxygens_on_Hf": 0.45}}, "Si_O_Si_bridges": 40, "oxygens_on_one_Si": 16, "O_O_bonds": 0}, "structure_from_the_learned_potentials": {"cell_angstrom": [10.5, 10.5, 29.0], "elements": "O O O O Si O O Si Si Si O O Si O O O O Si Si O O O O O Si Si O Si O O O O O Si Si Si O Si Si Si Si O O O O O O Si O O O O O O O O O O Si Si Si O O Si O O Si O O O Si O O O O O Hf O O Hf O O O O Hf O O O O O O O Hf O Hf O Hf O O Hf O O Hf Hf Hf Hf O Hf Hf O O Hf O O Hf O O O O O O Hf Hf O Hf O O O O O Hf Hf Hf O O Hf O Hf O O Hf O O O Tb O O Ca Tb O O O Tb O O O O Tb O Ca O Tb Tb", "tags": "1011010000011000100100010110010101111111100011011001010111101110100100012111122221221221111122111222111211122112121221212111211212122222122112221111111111111111111", "positions_angstrom": [[2.929, 7.154, 9.69], [8.428, 9.501, 7.442], [1.323, 2.709, 9.563], [8.767, 4.474, 15.385], [6.46, 1.243, 5.965], [7.709, 7.203, 12.193], [7.334, 5.438, 5.682], [0.918, 10.482, 6.48], [5.293, 10.36, 8.21], [8.407, 6.592, 6.141], [3.147, 2.494, 6.049], [9.375, 2.343, 13.73], [7.84, 8.538, 11.403], [2.041, 4.934, 6.019], [6.105, 4.55, 7.932], [6.341, 0.931, 7.558], [5.204, 10.472, 9.831], [0.314, 2.493, 8.292], [7.405, 8.448, 8.137], [10.358, 10.458, 9.818], [0.814, 1.424, 7.202], [8.409, 8.034, 5.31], [5.873, 8.886, 7.749], [4.964, 5.573, 9.74], [0.693, 5.272, 6.886], [5.215, 9.599, 11.233], [5.762, 2.162, 12.694], [3.574, 0.929, 6.094], [9.287, 2.164, 8.685], [4.852, 3.061, 10.232], [3.861, 0.274, 7.569], [4.154, 10.171, 12.303], [2.281, 0.068, 5.582], [1.061, 9.489, 9.308], [8.632, 9.41, 15.921], [9.812, 3.74, 14.387], [1.892, 3.283, 11.885], [1.402, 6.675, 9.598], [8.789, 2.513, 10.25], [4.951, 5.566, 12.959], [9.983, 0.099, 11.371], [7.872, 6.982, 7.633], [10.147, 10.115, 5.531], [5.003, 0.852, 5.296], [6.708, 9.705, 11.899], [2.37, 10.138, 9.948], [0.218, 3.897, 7.551], [6.011, 3.206, 11.47], [0.748, 0.511, 12.312], [9.927, 5.966, 6.115], [1.153, 6.205, 8.114], [5.032, 8.03, 10.863], [7.592, 0.254, 5.305], [1.881, 9.56, 15.048], [3.555, 4.084, 8.059], [8.82, 1.252, 11.298], [9.512, 8.062, 15.586], [7.298, 3.054, 10.49], [0.903, 3.826, 10.755], [6.264, 4.364, 6.3], [4.187, 6.705, 10.542], [0.591, 8.026, 9.904], [1.15, 5.404, 10.552], [4.898, 4.13, 8.973], [9.802, 3.638, 10.824], [6.743, 2.852, 5.851], [3.355, 4.049, 6.434], [0.601, 3.278, 15.409], [0.94, 9.397, 7.684], [4.732, 4.597, 5.745], [8.635, 9.6, 5.833], [7.666, 8.534, 9.755], [4.566, 9.483, 21.889], [0.655, 0.759, 19.39], [6.339, 4.495, 18.668], [8.389, 2.869, 17.737], [4.744, 2.47, 14.817], [7.335, 0.737, 23.649], [2.037, 9.481, 21.683], [0.795, 2.484, 23.271], [7.334, 7.739, 23.66], [6.282, 7.428, 19.006], [7.334, 4.232, 23.655], [4.891, 4.237, 23.697], [4.497, 7.996, 18.371], [4.891, 7.731, 23.7], [4.57, 2.486, 21.884], [8.473, 4.2, 20.135], [9.424, 0.235, 15.357], [6.424, 5.824, 15.976], [0.811, 4.157, 19.287], [4.37, 7.917, 16.361], [6.04, 2.484, 23.278], [9.813, 9.483, 21.892], [4.201, 0.722, 18.074], [2.933, 9.529, 18.039], [7.462, 2.55, 19.462], [4.893, 0.736, 23.7], [7.286, 5.992, 21.7], [6.038, 9.483, 23.281], [6.757, 2.494, 15.206], [3.314, 7.663, 19.983], [4.425, 6.0, 15.774], [0.789, 5.984, 23.274], [1.735, 2.389, 19.659], [1.689, 9.568, 19.649], [8.535, 5.619, 17.742], [3.452, 7.734, 22.169], [6.034, 5.985, 23.281], [0.813, 7.814, 19.534], [4.333, 4.47, 14.028], [8.699, 7.735, 22.182], [2.498, 6.183, 15.009], [7.284, 9.485, 21.696], [7.147, 4.084, 16.57], [4.569, 5.986, 21.881], [10.147, 4.238, 23.702], [4.504, 0.864, 16.046], [2.088, 7.737, 23.647], [8.14, 0.702, 19.946], [9.815, 5.987, 21.888], [1.848, 6.104, 19.373], [7.682, 6.003, 19.44], [5.547, 9.812, 18.679], [3.455, 4.235, 22.166], [2.96, 2.449, 18.036], [3.264, 4.247, 20.061], [2.041, 2.486, 21.683], [5.54, 2.128, 18.805], [2.088, 4.231, 23.64], [4.413, 3.943, 18.47], [3.456, 0.734, 22.166], [8.702, 4.236, 22.181], [10.148, 0.735, 23.7], [9.817, 2.488, 21.888], [0.793, 9.481, 23.273], [8.56, 7.769, 20.059], [8.705, 0.735, 22.178], [2.088, 0.732, 23.637], [8.278, 9.453, 17.519], [7.489, 9.338, 19.314], [2.038, 5.99, 21.687], [10.146, 7.732, 23.704], [7.29, 2.49, 21.694], [2.032, 4.32, 13.854], [2.892, 2.05, 14.034], [3.819, 5.906, 17.956], [4.112, 9.4, 14.652], [0.878, 0.929, 14.566], [6.051, 4.708, 12.126], [1.085, 6.128, 17.516], [3.211, 0.744, 20.04], [1.152, 7.692, 15.889], [3.737, 6.004, 11.959], [7.299, 9.438, 14.942], [9.21, 9.315, 11.948], [5.27, 6.821, 13.908], [10.231, 4.38, 17.383], [10.486, 4.841, 13.442], [7.681, 7.02, 14.387], [4.767, 3.828, 16.416], [7.727, 0.949, 13.862], [2.731, 1.153, 11.414]]}, "structure_after_r2SCAN": {"cell_angstrom": [10.5, 10.5, 29.0], "elements": "O O O O Si O O Si Si Si O O Si O O O O Si Si O O O O O Si Si O Si O O O O O Si Si Si O Si Si Si Si O O O O O O Si O O O O O O O O O O Si Si Si O O Si O O Si O O O Si O O O O O Hf O O Hf O O O O Hf O O O O O O O Hf O Hf O Hf O O Hf O O Hf Hf Hf Hf O Hf Hf O O Hf O O Hf O O O O O O Hf Hf O Hf O O O O O Hf Hf Hf O O Hf O Hf O O Hf O O O Tb O O Ca Tb O O O Tb O O O O Tb O Ca O Tb Tb", "tags": "1011010000011000100100010110010101111111100011011001010111101110100100012111122221221221111122111222111211122112121221212111211212122222122112221111111111111111111", "positions_angstrom": [[2.915, 7.094, 9.682], [8.428, 9.501, 7.442], [1.311, 2.695, 9.563], [8.707, 4.007, 15.208], [6.46, 1.243, 5.965], [7.761, 7.074, 12.09], [7.334, 5.438, 5.682], [0.918, 10.482, 6.48], [5.293, 10.36, 8.21], [8.407, 6.592, 6.141], [3.147, 2.494, 6.049], [9.358, 1.891, 13.616], [7.851, 8.449, 11.377], [2.041, 4.934, 6.019], [6.105, 4.55, 7.932], [6.341, 0.931, 7.558], [5.221, 10.446, 9.842], [0.314, 2.493, 8.292], [7.405, 8.448, 8.137], [10.342, 10.394, 9.774], [0.814, 1.424, 7.202], [8.409, 8.034, 5.31], [5.873, 8.886, 7.749], [5.002, 5.55, 9.746], [0.693, 5.272, 6.886], [5.209, 9.528, 11.215], [5.553, 1.98, 12.497], [3.574, 0.929, 6.094], [9.287, 2.164, 8.685], [4.813, 3.001, 10.151], [3.861, 0.274, 7.569], [4.144, 10.031, 12.307], [2.281, 0.068, 5.582], [1.079, 9.458, 9.3], [8.67, 8.956, 15.795], [9.775, 3.294, 14.236], [1.958, 3.271, 11.844], [1.379, 6.639, 9.61], [8.777, 2.447, 10.234], [4.9, 5.357, 12.863], [9.969, 0.038, 11.319], [7.872, 6.982, 7.633], [10.147, 10.115, 5.531], [5.003, 0.852, 5.296], [6.698, 9.59, 11.913], [2.387, 10.104, 9.928], [0.218, 3.897, 7.551], [5.963, 3.066, 11.37], [0.769, 0.396, 12.221], [9.927, 5.966, 6.115], [1.153, 6.205, 8.114], [5.043, 7.969, 10.824], [7.592, 0.254, 5.305], [1.881, 9.187, 15.02], [3.555, 4.084, 8.059], [8.775, 1.144, 11.208], [9.574, 7.625, 15.513], [7.269, 2.952, 10.43], [0.888, 3.79, 10.775], [6.264, 4.364, 6.3], [4.179, 6.658, 10.522], [0.598, 8.004, 9.917], [1.073, 5.376, 10.554], [4.898, 4.13, 8.973], [9.792, 3.538, 10.861], [6.743, 2.852, 5.851], [3.355, 4.049, 6.434], [0.542, 2.838, 15.286], [0.94, 9.397, 7.684], [4.732, 4.597, 5.745], [8.635, 9.6, 5.833], [7.679, 8.533, 9.745], [4.529, 8.975, 21.626], [0.679, 0.257, 19.034], [6.312, 4.032, 18.448], [8.289, 2.329, 17.487], [4.711, 2.106, 14.546], [7.298, 0.229, 23.385], [2.0, 8.973, 21.419], [0.758, 1.975, 23.008], [7.298, 7.231, 23.397], [6.283, 6.972, 18.879], [7.298, 3.724, 23.391], [4.855, 3.729, 23.434], [4.527, 7.586, 18.244], [4.854, 7.223, 23.436], [4.533, 1.977, 21.62], [8.465, 3.686, 19.864], [9.42, -0.188, 15.263], [6.443, 5.384, 15.774], [0.792, 3.627, 19.145], [4.51, 7.544, 16.27], [6.003, 1.976, 23.014], [9.776, 8.975, 21.628], [4.231, 0.259, 17.755], [2.992, 9.102, 17.772], [7.423, 2.041, 19.229], [4.856, 0.228, 23.436], [7.249, 5.484, 21.436], [6.002, 8.975, 23.017], [6.713, 2.072, 14.969], [3.223, 7.237, 19.772], [4.449, 5.656, 15.646], [0.753, 5.476, 23.01], [1.751, 1.874, 19.398], [1.73, 9.091, 19.35], [8.537, 5.143, 17.525], [3.415, 7.226, 21.905], [5.997, 5.476, 23.017], [0.976, 7.4, 18.596], [4.293, 4.209, 13.875], [8.662, 7.227, 21.919], [2.539, 5.974, 14.959], [7.248, 8.977, 21.432], [7.092, 3.616, 16.338], [4.532, 5.478, 21.617], [10.11, 3.729, 23.438], [4.53, 0.445, 15.758], [2.051, 7.229, 23.383], [8.147, 0.22, 19.728], [9.778, 5.479, 21.624], [1.91, 5.519, 19.004], [7.676, 5.512, 19.208], [5.567, 9.38, 18.492], [3.418, 3.727, 21.902], [2.964, 1.954, 17.763], [3.246, 3.749, 19.788], [2.005, 1.978, 21.419], [5.511, 1.671, 18.558], [2.051, 3.723, 23.376], [4.411, 3.451, 18.215], [3.42, 0.226, 21.902], [8.666, 3.728, 21.917], [10.111, 0.227, 23.437], [9.78, 1.979, 21.624], [0.756, 8.973, 23.009], [8.612, 7.261, 19.806], [8.668, 0.227, 21.914], [2.051, 0.224, 23.373], [8.283, 9.008, 17.375], [7.482, 8.847, 19.136], [2.002, 5.482, 21.424], [10.109, 7.224, 23.441], [7.253, 1.982, 21.43], [1.97, 4.068, 13.918], [2.829, 1.774, 13.865], [3.811, 5.483, 17.805], [4.056, 8.908, 14.474], [0.891, 0.533, 14.484], [6.052, 4.542, 12.068], [1.184, 5.296, 17.203], [3.201, 0.248, 19.781], [1.171, 7.382, 16.117], [3.716, 5.905, 11.898], [7.36, 8.942, 14.81], [9.176, 9.287, 11.975], [5.267, 6.578, 13.834], [10.142, 3.752, 17.247], [10.428, 4.452, 13.351], [7.772, 6.578, 14.232], [4.728, 3.421, 16.187], [7.739, 0.444, 13.757], [2.78, 1.131, 11.421]]}, "notes_on_the_results": {"known_limit": "Where our DFT code holds a lanthanide's 4f shell in the core, it uses pslibrary's PAW files with an added f projector. That projector was set by agreement with VASP, so a repeat in VASP isn't wholly independent. "}, "run_times": ["melt and quench of 2 cells with the learned potential PET-MAD, 64 runs (163 atoms): 2,043 to 5,479 s each on 4 vCPUs (AMD EPYC, Intel Xeon).", "r²SCAN relaxation in our DFT code, 127 runs (163 atoms): 131 to 1,026 s each on 16 vCPUs (AMD EPYC, Intel Xeon).", "HSE06 single point in our DFT code, 4 runs (163 atoms): 568 to 912 s each on 16 vCPUs (AMD EPYC, Intel Xeon)."]}